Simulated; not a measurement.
{"formula": "Ni12Al4C", "space_group": "P4/mmm", "property": "Bader charges", "method": {"name": "r²SCAN, with Bader's analysis of the density", "program": "our DFT code", "known_error": "In our tests on over 100 crystals, our DFT code's and VASP's mean charges of an element differed by 0.01 e in the median, and by about 0.3 e at most, in perchlorates, where our DFT code's match a calculation with all the electrons."}, "notes": ["Sites are numbered by element in the order of the structure's list, and are given only where an element's atoms differ by 0.05 e or more.", "A Bader charge is not an oxidation state: in a salt it's usually smaller, and in an alloy it also counts how the atoms share the space.", "Our own script averages the atoms' charges, and gives any maximum of the density on a bond between two like atoms of a non-metal or metalloid to those atoms.", "Electrons between the atoms, as in an electride, count as an atom's unless the density has a maximum there."], "caution": "The crystal's structure or ground state is in some doubt; see the notes after the results.", "values": {"mean_charges_e": {"Ni": -0.56, "Al": 1.92, "C": -1.0}, "charges_of_unlike_sites_e": {"Ni1": -0.76, "Ni2": -0.1, "Ni3": -0.4, "Ni4": -0.52, "Ni5": -0.79, "Al1": 1.87, "Al2": 1.98}, "mean_basin_volumes_Å3": {"Ni": 12.8, "Al": 5.7, "C": 7.2}}, "structure": {"cell": {"a": 3.633, "c": 13.955}, "sites": [["Ni", "2e", 0, 0.5, 0.5], ["Ni", "2f", 0, 0.5, 0], ["Ni", "2g", 0, 0, 0.1326], ["Ni", "2g", 0, 0, 0.3777], ["Ni", "4i", 0, 0.5, 0.2573], ["Al", "2h", 0.5, 0.5, 0.1397], ["Al", "2h", 0.5, 0.5, 0.3799], ["C", "1a", 0, 0, 0]], "relaxed_in": "r²SCAN", "starting_structure": "a calculated one from the Materials Project"}, "ground_state": {"method": "r²SCAN", "program": "our DFT code", "energy_above_hull_meV_per_atom": 46, "magnetic_order": "ferromagnetic", "kind_of_order_is_decided_in_this_method": false}, "notes_on_the_results": {"notes": ["The remaining notes are on the crystal's structure and ground state.", "The magnetic order is undecided, since the lowest states are too close to rank with confidence. DFT often gives a metal weak moments that the real one lacks, so this one's may not be real."]}, "run_times": {"this_property": ["Our DFT code, r²SCAN single point with Bader charges (17 atoms, 1,296 k-points, spin-polarised): 72 s on 16 vCPUs (AMD EPYC)."]}}